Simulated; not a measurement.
{"formula": "ZnIn2Se3S", "space_group": "P1", "property": "orbital make-up of the electronic states", "method": {"name": "r²SCAN+rVV10, with Löwdin's projections of the states", "program": "our DFT code", "known_error": "In our tests on 61 crystals, our DFT code and VASP agreed within 0.05 eV on a centre and 1 point on a share nine times in ten, but another choice of orbitals often changes a share by 10 to 60% of itself, and typically moves a centre by 0.1 eV, or by 0.3 for an early metal's d and 0.7 for a metal's p."}, "notes": ["Our DFT code projects the states on free atoms' orbitals, made orthogonal by Löwdin's method, and our own script averages over energy, so counts and shares are approximate.", "A shell's centre is the mean energy of the middle 80% of its filled states, over all its element's atoms, and its marks are the means around their 10% and 90% points. Its count includes its share of the bonds, so a formally empty shell has one too.", "In our tests against measurement (in arXiv:1505.05245 and arXiv:2007.11150), r²SCAN put the d states of Zn and Cd 1.6 to 3.2 eV too high.", "Energies are from the valence-band top, and states are counted down to −17 eV. A shell may have gaps between its marks, so its centre is a mean and needn't be a level. Weight in a distant band can pull a mark far out, and the centre too.", "The shares of the highest filled and the lowest empty state are means over any states that are degenerate with them. Those within 0.3 eV can differ, since a flatter band nearby can outweigh that state.", "The rest of the states lies in shells that aren't named, such as most elements' outer s, or in no orbital, as between the atoms. Most metals' empty p shells aren't projected on, so their neighbours' counts and shares take in part of that weight.", "These states are calculated without spin–orbit coupling, which would split In 5p and Se 4p.", "The remaining notes are on the crystal's structure and ground state.", "The gap in r²SCAN+rVV10 is typically 20 to 30% too narrow, by our tests."], "values": {"filled_shells": {"Zn 3d": {"electrons_per_atom": 10.0, "centre_eV": -6.28, "lower_mark_eV": -6.4, "upper_mark_eV": -5.8}, "In 5s": {"electrons_per_atom": 1.0, "centre_eV": -5.99, "lower_mark_eV": -12.7, "upper_mark_eV": -3.5}, "In 5p": {"electrons_per_atom": 1.6, "centre_eV": null, "lower_mark_eV": null, "upper_mark_eV": -1.4}, "Se 4p": {"electrons_per_atom": 4.7, "centre_eV": -2.16, "lower_mark_eV": -5.0, "upper_mark_eV": -0.6}, "S 3p": {"electrons_per_atom": 4.8, "centre_eV": -2.49, "lower_mark_eV": -5.3, "upper_mark_eV": -0.8}}, "shares_within_0.3_eV_of_the_valence_band_top_percent": {"Se 4p": 78, "S 3p": 14, "In 5p": 2, "Zn 3d": 2, "the rest": 4}, "shares_within_0.3_eV_of_the_conduction_band_bottom_percent": {"In 5s": 36, "Se 4p": 26, "S 3p": 7, "In 5p": 1, "the rest": 30}, "shares_of_the_highest_filled_state_percent": {"Se 4p": 80, "S 3p": 14, "Zn 3d": 2, "In 5p": 1, "the rest": 3}, "shares_of_the_lowest_empty_state_percent": {"In 5s": 38, "Se 4p": 23, "S 3p": 5, "the rest": 34}}, "structure": {"cell": {"a": 5.64, "b": 5.649, "c": 6.952, "alpha": 66.15, "beta": 66.18, "gamma": 89.61}, "sites": [["Zn", "1a", 0, 0, 0], ["In", "1a", 0.5071, 0.4895, 0.0034], ["In", "1a", 0.756, 0.2444, 0.5091], ["Se", "1a", 0.1366, 0.0735, 0.2685], ["Se", "1a", 0.3513, 0.8616, 0.7384], ["Se", "1a", 0.6067, 0.6475, 0.2692], ["S", "1a", 0.9011, 0.3707, 0.7541]], "relaxed_in": "r²SCAN+rVV10", "starting_structure": "a calculated one from the Open Quantum Materials Database"}, "ground_state": {"method": "r²SCAN+rVV10", "program": "our DFT code", "energy_above_hull_meV_per_atom": 10, "magnetic_order": "none"}, "notes_on_the_results": {"notes": ["Part of In 5p lies far down, among the s bands, which pull its lower mark down to −12.6 eV, and can pull its centre too, which comes out at −5.25 eV, so neither is given as a value."]}, "run_times": {"this_property": ["Our DFT code, r²SCAN+rVV10 single point with density of states (7 atoms, 5×5×5 k-mesh, 1,210-point k-mesh for the density of states): 57 s on 16 vCPUs (AMD EPYC)."]}}